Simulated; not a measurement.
{"formula": "K2Tl2SnO6", "space_group": "C2/m", "property": "Mössbauer parameters", "of": {"nucleus": "119Sn"}, "method": {"name": "r²SCAN", "program": "dft", "known_error": "In our tests its isomer shifts missed 27 measured ones by 0.12 mm/s on average, and its splittings were typically a quarter off, and too large for tin(II)."}, "notes": ["The parameters are for atoms at rest. Velocities are for the γ ray of 23.87 keV. The splitting has the sign of eQVzz, for the excited level's tabulated quadrupole moment Q of −132 mb (Stone, IAEA, INDC(NDS)-0833, 2021).", "The isomer shift is against CaSnO₃ or SnO₂, from the density at the nucleus by a straight line that is fitted to the measured shifts of 27 sites. How well it ranks similar crystals hasn't been tested.", "Spin–orbit coupling is left out, which can move the gradients at and beside Tl and Sn. In our tests it moved some heavy elements' by next to nothing, and Bi's in Bi₂Se₃ by over half.", "The remaining notes are on the crystal's structure and ground state.", "The gap of an oxide of Zn, Cd, In or tetravalent Sn in r²SCAN is often half the real one."], "structure": {"cell": {"a": 5.812, "b": 9.913, "c": 6.58, "beta": 108.04}, "sites": [["K", "4g", 0, 0.1723, 0], ["Tl", "4h", 0, 0.3347, 0.5], ["Sn", "2c", 0, 0, 0.5], ["O", "4i", 0.2414, 0, 0.3208], ["O", "8j", 0.2138, 0.156, 0.6822]], "relaxed_in": "r²SCAN", "starting_structure": "a calculated one from the Alexandria database"}, "values": {"sites": {"Sn": {"isomer_shift_mm_per_s": 0.31, "quadrupole_splitting_mm_per_s": -0.41, "Vzz_1e21_V_per_m2": 4.94, "asymmetry": 0.08, "Vzz_axis": "at 65° to its shortest bond (to O)"}}}, "ground_state": {"method": "r²SCAN", "program": "dft", "energy_above_hull_meV_per_atom": 5, "magnetic_order": "none"}, "notes_on_the_results": {"notes": ["By Löwdin's projections, Sn's valence shell holds 0.85 s and 1.50 p electrons, of which the p orbital along the axis of Vzz holds 0.51 electrons, and the two across it 0.50 each on average. These counts move charge from anions to cations, so they compare only between sites with like neighbours, and to about 0.03 electron. In our tests an imbalance of under 0.2 electron followed the gradient poorly. In a few test crystals an s electron was worth about +3.6 mm/s of shift, and a p electron −0.4."]}, "run_times": {"this_property": ["r²SCAN single point with electric field gradients (11 atoms, 245 k-points): 28 s on 4 vCPUs (Intel Xeon).", "r²SCAN single point (11 atoms, 245 k-points): 34 s on 4 vCPUs (Intel Xeon).", "Together these used 4.1 vCPU-minutes."]}}